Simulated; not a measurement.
{"formula": "Th(SO4)(TeO3)", "space_group": "P2_1/c", "property": "Bader charges", "method": {"name": "r²SCAN, with Bader's analysis of the density", "program": "our DFT code", "known_error": "In our tests on over 100 crystals, our DFT code's and VASP's mean charges of an element differed by 0.01 e in the median, and by about 0.3 e at most, in perchlorates, where our DFT code's match a calculation with all the electrons."}, "notes": ["Sites are numbered by element in the order of the structure's list, and are given only where an element's atoms differ by 0.05 e or more.", "A Bader charge is not an oxidation state: in a salt it's usually smaller, and in an alloy it also counts how the atoms share the space.", "Our own script averages the atoms' charges, and gives any maximum of the density on a bond between two like atoms of a non-metal or metalloid to those atoms.", "The values leave out spin–orbit coupling.", "The remaining notes are on the crystal's structure and ground state.", "The gap in r²SCAN is typically 20 to 30% too narrow, by our tests."], "structure": {"cell": {"a": 7.058, "b": 9.672, "c": 8.831, "beta": 103.86}, "sites": [["Th", "4e", 0.2072, 0.0345, 0.3727], ["Te", "4e", 0.3463, 0.0937, 0.7811], ["S", "4e", 0.1123, 0.6849, 0.5176], ["O", "4e", 0.0445, 0.6006, 0.3768], ["O", "4e", 0.0534, 0.2329, 0.9202], ["O", "4e", 0.1089, 0.0531, 0.6348], ["O", "4e", 0.2303, 0.699, 0.9835], ["O", "4e", 0.2432, 0.5995, 0.6402], ["O", "4e", 0.3472, 0.2149, 0.2711], ["O", "4e", 0.4643, 0.0611, 0.6146]], "relaxed_in": "r²SCAN", "starting_structure": "a measured one from the Crystallography Open Database"}, "values": {"mean_charges_e": {"Th": 2.96, "Te": 2.41, "S": 4.11, "O": -1.35}, "charges_of_unlike_sites_e": {"O1": -1.44, "O2": -1.43, "O3": -1.27, "O4": -1.43, "O5": -1.43, "O6": -1.23, "O7": -1.26}, "mean_basin_volumes_Å3": {"Th": 16.8, "Te": 21.4, "S": 3.4, "O": 14.8}}, "ground_state": {"method": "r²SCAN", "program": "our DFT code", "energy_above_hull_meV_per_atom": 0, "magnetic_order": "none"}, "notes_on_the_results": {"notes": ["The remaining notes are on the crystal's structure and ground state.", "Another structure of this formula, a measured one (COD 4334439) in space group P2_1/c too but with its atoms arranged differently, lies 8 meV per atom above the crystal."]}, "run_times": {"this_property": ["Our DFT code, r²SCAN single point with Bader charges (40 atoms, 72 k-points): 28 s on 16 vCPUs (AMD EPYC)."]}}